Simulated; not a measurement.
{"formula": "Ca2YAu6", "space_group": "C2/m", "property": "electric field gradients and quadrupole couplings", "method": {"name": "r²SCAN", "program": "dft", "known_error": "These runs use's own PAW data, which differ from the ground state's."}, "notes": ["The gradients are for atoms at rest. Vzz is the tensor's principal value of largest size. A coupling is the size of eQVzz/h, for the isotope's tabulated quadrupole moment Q (Stone, IAEA, INDC(NDS)-0833, 2021). A site's number counts its element's sites in the structure's order.", "Spin–orbit coupling is left out, which can move the gradients at and beside Au. In our tests it moved some heavy elements' by next to nothing, and Bi's in Bi₂Se₃ by over half."], "caution": "Some of these results are doubtful; see the notes after them.", "values": {"sites": {"Ca": {"Vzz_1e21_V_per_m2": 0.51, "asymmetry": 0.47, "isotope": "43Ca", "quadrupole_coupling_size_MHz": 0.499, "highest_NQR_line_MHz": 0.104}, "Y": {"Vzz_1e21_V_per_m2": 3.34, "asymmetry": 0.34}, "Au1": {"Vzz_1e21_V_per_m2": -14.8, "asymmetry": 0.06, "Vzz_axis": "at 12° to its shortest bond (to Au)", "isotope": "197Au", "quadrupole_coupling_size_MHz": 196, "highest_NQR_line_MHz": 98.1}, "Au2": {"Vzz_1e21_V_per_m2": 13.2, "asymmetry": 0.83, "Vzz_axis": "at 62° to its shortest bond (to Au)", "isotope": "197Au", "quadrupole_coupling_size_MHz": 175, "highest_NQR_line_MHz": 96.9}}}, "structure": {"cell": {"a": 5.255, "b": 15.9, "c": 5.241, "beta": 119.3}, "sites": [["Ca", "4g", 0, 0.3336, 0], ["Y", "2c", 0, 0, 0.5], ["Au", "4i", 0.3419, 0, 0.1701], ["Au", "8j", 0.1679, 0.1649, 0.3395]], "relaxed_in": "r²SCAN", "starting_structure": "a calculated one from the Alexandria database"}, "ground_state": {"method": "r²SCAN", "program": "dft", "energy_above_hull_meV_per_atom": 87, "magnetic_order": "none"}, "notes_on_the_results": {"notes": ["By Löwdin's projections in the DFT code, Au1's d orbitals hold 9.68 electrons, and dxy + dx²−y² − (dxz + dyz)/2 − dz² is +0.03, with z along the axis of Vzz; Au2's d orbitals hold 9.72 electrons, and dxy + dx²−y² − (dxz + dyz)/2 − dz² is +0.03, with z along the axis of Vzz. These counts move charge from anions to cations, so they compare only between sites with like neighbours, and to about 0.03 electron. A positive imbalance makes Vzz more positive, but uneven p orbitals, which aren't counted, often outweigh it.", "The gradient at Au1 and Au2 is less sure than the known error says. Those of linear gold(I) were 11 to 38% too small, and those of square-planar gold(III) up to 1.9 mm/s off, most of all where the measured one is near zero.", "At Ca and Y, a coarser mesh of k-points may change the gradient by up to a quarter, or by 0.04 × 10²¹ V/m² where it is small.", "Where the asymmetry is near 1, Vzz's sign and axis say little."]}, "run_times": {"this_property": ["r²SCAN single point with electric field gradients (9 atoms, 2,187 k-points): 39 s on 16 vCPUs (Intel Xeon).", "r²SCAN single point with electric field gradients on a coarser k-mesh as a check (9 atoms, 1,029 k-points): 3.0 min on 4 vCPUs (Intel Xeon).", "r²SCAN single point (9 atoms, 480 k-points): 19 s on 16 vCPUs (AMD EPYC).", "Together these used 27 vCPU-minutes."]}}